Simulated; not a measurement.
{"formula": "Y4PdO7", "space_group": "P-1", "property": "electric field gradients and quadrupole couplings", "method": {"name": "r²SCAN", "program": "dft", "known_error": "In our tests on 74 crystals, 83 quadrupole couplings of various elements lay typically 10% from the measured ones, and within 25% four times in five, though small ones can be far off."}, "notes": ["The gradients are for atoms at rest. Vzz is the tensor's principal value of largest size. A coupling is the size of eQVzz/h, for the isotope's tabulated quadrupole moment Q (Stone, IAEA, INDC(NDS)-0833, 2021). A site's number counts its element's sites in the structure's order.", "The remaining notes are on the crystal's structure and ground state.", "In our tests on compounds of Rh, Ir, Pd, Pt or Au with oxygen or a halogen, the gap in r²SCAN was typically 30 to 50% narrower than HSE06's, which may itself be too wide."], "caution": "Some of these results are doubtful; see the notes after them.", "structure": {"cell": {"a": 6.7, "b": 7.041, "c": 7.697, "alpha": 68.47, "beta": 71.49, "gamma": 84.56}, "sites": [["Y", "2i", 0.2095, 0.6226, 0.2867], ["Y", "2i", 0.2088, 0.6013, 0.7684], ["Y", "2i", 0.337, 0.1746, 0.1191], ["Y", "2i", 0.368, 0.1426, 0.6453], ["Pd", "1a", 0, 0, 0], ["Pd", "1b", 0, 0, 0.5], ["O", "2i", 0.0598, 0.9251, 0.759], ["O", "2i", 0.151, 0.4086, 0.5979], ["O", "2i", 0.1583, 0.4624, 0.1001], ["O", "2i", 0.2633, 0.8523, 0.412], ["O", "2i", 0.3018, 0.9291, 0.9949], ["O", "2i", 0.4388, 0.3464, 0.797], ["O", "2i", 0.4928, 0.2069, 0.3254]], "relaxed_in": "r²SCAN", "starting_structure": "a guess, made by putting other elements into another crystal's structure, and relaxing or resizing it with learned potentials"}, "values": {"sites": {"Y1": {"Vzz_1e21_V_per_m2": 13.2, "asymmetry": 0.5}, "Y2": {"Vzz_1e21_V_per_m2": 5.69, "asymmetry": 0.56}, "Y3": {"Vzz_1e21_V_per_m2": 10.0, "asymmetry": 0.54}, "Y4": {"Vzz_1e21_V_per_m2": 5.6, "asymmetry": 0.74}, "Pd1": {"Vzz_1e21_V_per_m2": null}, "Pd2": {"Vzz_1e21_V_per_m2": null}, "O1": {"Vzz_1e21_V_per_m2": 11.7, "asymmetry": 0.27, "Vzz_axis": "along c", "isotope": "17O", "quadrupole_coupling_size_MHz": 7.22, "highest_NQR_line_MHz": 2.13}, "O2": {"Vzz_1e21_V_per_m2": -1.61, "asymmetry": 0.43, "Vzz_axis": "at 57° to its shortest bond (to Y)", "isotope": "17O", "quadrupole_coupling_size_MHz": 0.995, "highest_NQR_line_MHz": 0.289}, "O3": {"Vzz_1e21_V_per_m2": -0.86, "asymmetry": 0.61, "Vzz_axis": "at 47° to its shortest bond (to Y)", "isotope": "17O", "quadrupole_coupling_size_MHz": 0.534, "highest_NQR_line_MHz": 0.151}, "O4": {"Vzz_1e21_V_per_m2": 9.19, "asymmetry": 0.49, "Vzz_axis": "towards a neighbouring Pd", "isotope": "17O", "quadrupole_coupling_size_MHz": 5.69, "highest_NQR_line_MHz": 1.64}, "O5": {"Vzz_1e21_V_per_m2": 9.9, "asymmetry": 0.24, "Vzz_axis": "towards a neighbouring Pd", "isotope": "17O", "quadrupole_coupling_size_MHz": 6.13, "highest_NQR_line_MHz": 1.82}, "O6": {"Vzz_1e21_V_per_m2": -1.17, "asymmetry": 0.58, "Vzz_axis": "towards a neighbouring Y", "isotope": "17O", "quadrupole_coupling_size_MHz": 0.724, "highest_NQR_line_MHz": 0.205}, "O7": {"Vzz_1e21_V_per_m2": 1.24, "asymmetry": 0.63, "Vzz_axis": "at 83° to its shortest bond (to Y)", "isotope": "17O", "quadrupole_coupling_size_MHz": 0.77, "highest_NQR_line_MHz": 0.217}}}, "ground_state": {"method": "r²SCAN", "program": "dft", "energy_above_hull_meV_per_atom": 20, "magnetic_order": "none"}, "notes_on_the_results": {"notes": ["In 10²¹ V/m², Vzz comes out as −8.03 (asymmetry 0.47) at Pd1 and −7.75 (asymmetry 0.66) at Pd2. That isn't given as a value, since it's what is left of large parts that cancel, on which our codes have disagreed.", "By Löwdin's projections, O1's p orbital along the axis of Vzz holds 1.49 electrons, and the two across it 1.75 each on average; O4's p orbital along the axis of Vzz holds 1.53 electrons, and the two across it 1.74 each on average; O5's p orbital along the axis of Vzz holds 1.52 electrons, and the two across it 1.74 each on average. These counts move charge from anions to cations, so they compare only between sites with like neighbours, and to about 0.03 electron. In our tests such counts followed large changes of a gradient, but not always those of about 10%."]}, "run_times": {"this_property": ["r²SCAN single point with electric field gradients (24 atoms, 140 k-points): 15 s on 16 vCPUs (AMD EPYC).", "r²SCAN single point (24 atoms, 140 k-points): 25 s on 16 vCPUs (AMD EPYC).", "Together these used 11 vCPU-minutes."]}}